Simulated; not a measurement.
{"formula": "Co3Si", "space_group": "Fm-3m", "property": "Bader charges", "method": {"name": "r²SCAN, with Bader's analysis of the density", "program": "our DFT code", "known_error": "In our tests on over 100 crystals, our DFT code's and VASP's mean charges of an element differed by 0.01 e in the median, and by about 0.3 e at most, in perchlorates, where our DFT code's match a calculation with all the electrons."}, "notes": ["Sites are numbered by element in the order of the structure's list, and are given only where an element's atoms differ by 0.05 e or more.", "A Bader charge is not an oxidation state: in a salt it's usually smaller, and in an alloy it also counts how the atoms share the space.", "Our own script averages the atoms' charges, and gives any maximum of the density on a bond between two like atoms of a non-metal or metalloid to those atoms.", "Electrons between the atoms, as in an electride, count as an atom's unless the density has a maximum there.", "The remaining notes are on the crystal's structure and ground state.", "r²SCAN can give a metal moments that are too large, or that the real one lacks, and can choose the wrong order."], "caution": "The crystal's structure or ground state is in some doubt; see the notes after the results.", "values": {"mean_charges_e": {"Co": -0.08, "Si": 0.23}, "charges_of_unlike_sites_e": {"Co1": 0.16, "Co2": -0.2}, "mean_basin_volumes_Å3": {"Co": 10.5, "Si": 11.2}}, "structure": {"cell": {"a": 5.543}, "sites": [["Co", "4a", 0, 0, 0], ["Co", "8c", 0.25, 0.25, 0.25], ["Si", "4b", 0.5, 0.5, 0.5]], "relaxed_in": "r²SCAN", "starting_structure": "a calculated one from the Alexandria database"}, "ground_state": {"method": "r²SCAN", "program": "our DFT code", "energy_above_hull_meV_per_atom": 0, "magnetic_order": "ferromagnetic"}, "notes_on_the_results": {"notes": ["The remaining notes are on the crystal's structure and ground state.", "The crystal's relaxation moved far from the starting structure.", "The crystal's relaxation began in space group I4/mmm with 4 atoms in the primitive cell, and ended within 0.03 Å of the higher symmetry of space group Fm-3m."]}, "run_times": {"this_property": ["Our DFT code, r²SCAN single point with Bader charges (4 atoms, 17×17×17 k-mesh, spin-polarised): 42 s on 4 vCPUs (AMD EPYC)."]}}